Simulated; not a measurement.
{"formula": "V5Mo4Ni", "space_group": "P4/mmm", "property": "optical response and colour of a metal", "method": {"name": "r²SCAN", "program": "dft", "known_error": "In our tests on 21 metals, its reflectance near 633 nm missed the measured one by 4 percentage points in the median, but by 19 to 28 in copper, TiN and AuAl₂, and in an earlier test by 38 in VN."}, "notes": ["The spectrum is that of independent particles, without local fields or spin–orbit coupling. The free electrons' damping isn't calculated, but taken as 0.1 eV. The transitions between bands are smeared by 0.1 eV, and their lifetimes, which would smooth peaks and dips, are left out.", "A reflectance is a flat surface's at normal incidence, and the colour is that of its mirror reflection in daylight. They and ε are means over polarisations. The film is free-standing and has that mean ε, and the sunlight is AM1.5G. The sphere is far smaller than the wavelength, and a value for a range is a mean over photon energy. The dip is the lowest clear local minimum from 390 to 750 nm, and its place is only rough.", "These are the figures of the magnetic order that is given, and can change much with that order. The plasma energy and colour can be far off if the moments are false.", "The lowest plasmon is taken as the first energy at which ε₁ rises through zero with an ε₂ under 2, or under 5 if that zero is sharp. The strongest peak of energy loss can lie far higher. Over 8 eV ε₁ often grazes zero, so the plasmon can be many eV wide, and another zero could have counted. Its energy hasn't been tested against measurement.", "The remaining notes are on the crystal's structure and ground state.", "r²SCAN can give a metal moments that are too large, or that the real one lacks, and can choose the wrong order."], "caution": "The crystal's structure or ground state is in some doubt; see the notes after the results.", "structure": {"cell": {"a": 3.053, "c": 14.92}, "sites": [["V", "1a", 0, 0, 0], ["V", "2g", 0, 0, 0.2058], ["V", "2g", 0, 0, 0.4062], ["Mo", "2h", 0.5, 0.5, 0.1023], ["Mo", "2h", 0.5, 0.5, 0.3082], ["Ni", "1d", 0.5, 0.5, 0.5]], "relaxed_in": "r²SCAN", "starting_structure": "a calculated one from the Alexandria database"}, "values": {"unscreened_plasma_energy_of_free_electrons_eV": 5.02, "least_unscreened_plasma_energy_over_polarisations_eV": 4.08, "polarisation_of_plasmon_and_onset": "across c", "lowest_plasmon_eV": 11.55, "interband_onset_eV": null, "reflectance_percent": {"450 nm": 57, "550 nm": 58, "633 nm": 62, "650 nm": 62}, "permittivity_at_633_nm": {"ε1": -4.3, "ε2": 28}, "dip_in_reflectance": {"wavelength_nm": 420, "reflectance_percent": 56}, "interband_ε2": {"0.5 eV": 142, "0.75 eV": 78, "1 eV": 64, "1.25 eV": 43, "1.5 eV": 33, "2 eV": 27, "3 eV": 24, "5 eV": 15}, "plasmonic_quality_−ε1/ε2_at_633_nm": 0.15, "colour_CIELAB": {"L*": 81, "a*": 2, "b*": 2, "C*": 2}, "sunlight_absorbed_by_an_opaque_piece_percent": 33, "daylight_through_a_10_nm_film_percent": 16, "width_of_hyperbolic_range_eV": 0.0, "absorption_of_a_small_sphere_in_water_um2_per_um3": {"400 to 700 nm": 10, "700 to 1350 nm": 3.5}, "mean_interband_ε2_from_800_to_2500_nm": 65}, "ground_state": {"method": "r²SCAN", "program": "dft", "energy_above_hull_meV_per_atom": 47, "magnetic_order": "ferromagnetic", "kind_of_order_is_decided_in_this_method": false}, "notes_on_the_results": {"notes": ["The free electrons' plasma energy is 5.02 eV (5.4 across c and 4.1 along c). The plasmon is given for light polarised across c, where the crystal conducts best. That polarisation's ε₁ first rises through zero at 2.57 eV, but with an ε₂ of 24 that is too damped to count as a plasmon. The lowest zero that is sharp, or has little loss, is the plasmon at 11.55 eV.", "Up to 8 eV, the mean ε₂ of the transitions between bands has a local peak of 4.3 at 7.5 eV. For light polarised across c, the ε₂ of the transitions between bands is already over 1 at 0.3 eV, the lowest energy that is looked at, so no onset is given. A clear window, in which it stays under 1 just above the plasmon, is looked for only where the plasmon lies under 5 eV.", "The absorption of a small sphere of it in water has no strong, clear peak between 0.5 and 5 eV, but rises to 28 μm² per μm³ by 5 eV. The sphere's plasmon needs ε₁ near −3.5 and a small ε₂.", "From 2.78 eV to 3.26 eV, ε₁ is negative for one polarisation and positive for another, and that is the widest of several such stretches. But to count as hyperbolic it has to be larger in size than ε₂ in both, and no such range is 0.05 eV wide. Within that stretch it comes nearest at 3.07 eV, where ε is −1.4 + 24i across c and 1.5 + 24i along c.", "The remaining notes are on the crystal's structure and ground state.", "The magnetic order is undecided, since the lowest states are too close to rank with confidence."]}, "run_times": {"this_property": ["r²SCAN single point with independent-particle optics (10 atoms, 676 k-points, 338-point k-mesh for the optics, 166 bands, k·p interpolation between the k-points, spin-polarised): 88 s on 16 vCPUs (AMD EPYC)."]}}